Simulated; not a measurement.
{"formula": "AgCoO2", "space_group": "P6_3/mmc", "property": "point defect", "of": {"defect": "Co vacancy"}, "method": {"name": "r²SCAN supercell at one k-point, searched from several starting structures in PBEsol, corrected for its size, and set against HSE06's band edges", "program": "VASP 6.6.1, with our DFT code for the band edges and the permittivity, and pydefect 0.10.1 for the correction"}, "notes": ["Charges from +1 to −3 were calculated, in a supercell of 144 atoms whose images lie 8.6 Å apart. There, at one mean-value k-point, away from Γ, VASP relaxed 30 defect structures with PBEsol, and then, with r²SCAN, the best at each charge that the defect held. A relaxation stops, often at its first step in the second functional, once it is predicted to gain under 4 meV more in the first or 8 meV in the second, and that gain is counted. One that runs out of steps may have up to 50 meV left. The size correction (after Kumagai and Oba) uses a static permittivity of 11.2 to 13.1 by axis.", "O₂ is taken as no richer than at 1000 K and 1 bar, and all else is at 0 K.", "The remaining notes are on the crystal's structure and ground state.", "r²SCAN puts Cu's and Ag's filled d levels too high, so such a compound's gap is typically 0.8 to 1.5 eV too narrow, and can close."], "caution": "Some of these results are doubtful; see the notes after them.", "values": {"host_band_gap_eV": 2.76, "stable_charges": null, "transition_levels": [{"charges": "+1/0", "above_valence_band_eV": null, "below_conduction_band_eV": null}, {"charges": "0/-1", "above_valence_band_eV": null, "below_conduction_band_eV": null}, {"charges": "-1/-2", "above_valence_band_eV": null, "below_conduction_band_eV": null}, {"charges": "-2/-3", "above_valence_band_eV": 2.13, "below_conduction_band_eV": 0.63}], "formation_energy_with_fermi_level_at_valence_band_top_eV": {"+1": null, "0": null, "-1": null, "-2": 6.84, "-3": 8.97}, "formation_energy_with_fermi_level_in_mid_gap_eV": null, "growth_for_these_energies": {"favours_the_defect": "most", "chemical_potentials_from_elements_at_0_K_eV": {"Co": -1.79}, "in_equilibrium_with": ["elemental Ag", "O₂ gas at 1000 K and 1 bar"]}, "opposite_growth": {"chemical_potentials_from_elements_at_0_K_eV": {"Co": -1.57}, "in_equilibrium_with": ["elemental Ag", "solid Co₃O₄ from the Materials Project"], "adds_to_formation_energy_eV": 0.22}, "unpaired_electrons": {"+1": 0, "0": 3, "-1": 2, "-2": 1, "-3": 0}}, "structure": {"cell": {"a": 2.859, "c": 24.565}, "sites": [["Ag", "2a", 0, 0, 0], ["Ag", "2c", "1/3", "2/3", 0.25], ["Co", "4f", "1/3", "2/3", 0.625], ["O", "4e", 0, 0, 0.0861], ["O", "4f", "1/3", "2/3", 0.1639]], "relaxed_in": "r²SCAN", "starting_structure": "a calculated one from the Materials Project"}, "ground_state": {"method": "r²SCAN", "program": "our DFT code", "energy_above_hull_meV_per_atom": 0, "magnetic_order": "none"}, "notes_on_the_results": {"notes": ["Aligned by the mean electrostatic potential, HSE06's valence-band top lies 1.18 eV below r²SCAN's, and its conduction-band bottom 0.53 eV above r²SCAN's, whose gap is 1.04 eV with the supercell's settings. Unless it is said below, a deep level stays put while those edges move, so its depth changes by that edge's shift.", "At a charge of −3, its 6 nearest O (at first 1.91 Å away) move about 0.15 Å outwards. At a charge of −2, with one unpaired electron and 62% of the atoms' spin on four Co and two O, its 6 nearest O (at first 1.91 Å away) move about 0.15 Å outwards. At a charge of −1, with two unpaired electrons, its 6 nearest O (at first 1.91 Å away) move about 0.15 Å outwards. At a charge of 0, with three unpaired electrons, its 6 nearest O (at first 1.91 Å away) move about 0.2 Å outwards. At a charge of +1, its 6 nearest O (at first 1.91 Å away) move about 0.2 Å outwards.", "The following capture's numbers are only for information, and aren't settled, since the energy of one of its two charges isn't. At a charge of −1 the defect can capture a hole from the valence-band top, which frees 1.75 eV. The atoms then move, by 0.6 amu^½ Å in mass-weighted distance, and give 0.07 eV to phonons, so the emission peaks at 1.68 eV. Of that relaxation, 0.02 eV is the correction for the cell's size, mostly for the ions' polarisation beyond it. The motion and its forces are only those within the cell. They relax too little within the cell for the phonons' energy to be told from noise, but by a classical estimate the band is 0.14 eV wide at half its height at 300 K. As it came, that energy is 68 meV, for a Huang–Rhys factor of 1.0, which is only for information. The two states' parabolas cross 10.0 eV up, which is the classical barrier to capture without light. Any error in HSE06's gap passes into these energies. With so little relaxation the barrier can't be told from noise either. In our tests in GaN, this method's emission peaks were 0.15 to 0.9 eV too low.", "At a charge of −1 or above, the vacancy's holes can bond the anions around it in many ways. So further starting structures brought those anions together, or moved one towards the empty site. The most promising new structures, if any, were also relaxed in r²SCAN, and count where it finds them clearly lower. A still lower one isn't ruled out. Not every starting structure settled in the search for a distortion that traps a hole at a charge of −3, so a lower state at a charge of −2 may have been missed.", "This method gives each carrier all of its band edge's move from r²SCAN to HSE06, or none of it, though a carrier may really take a part. Carriers that several atoms near the defect share are given none, which may leave the calculated state too low at a charge of +1, 0 and −1. So the energy at a charge of +1, 0 or −1 turns on that, and isn't settled. That leaves the list of stable charges, the formation energy in mid-gap and the levels (+1/0), (0/−1) and (−1/−2) unsettled.", "These numbers aren't settled, and are only for information. The charges that came out stable are +1, 0, −1, −2 and −3. With the Fermi level at the valence-band top, the formation energy came out at 2.34 eV at a charge of +1, 3.01 eV at 0 and 4.76 eV at −1. Counted from the valence-band top, the runs put the level (+1/0) at 0.67 eV, the level (0/−1) at 1.75 eV and the level (−1/−2) at 2.09 eV. In mid-gap the formation energy came out at 3.01 eV.", "Each charge's spin was chosen at a k-point that splits degenerate levels, and in PBEsol unless another came close there, so a higher one may be the true one. The host's Co may turn high-spin beside a defect, which wasn't sought, so lower states may have been missed. HSE06 may make the gap of a non-magnetic compound of Co far too wide, as it does pyrite's by over 1 eV, so levels may lie nearer one edge or both than is given. The edges' error also passes into the formation energies of charged states, and of those with a shallow or localised carrier."], "on_the_method": {"known_error": "This sort of defect wasn't checked systematically, but donors' levels deeper than 0.1 eV were 0.4 eV from measured ones on average, and anion vacancies' 0.6 eV; formation energies were 0.5 eV off for Schottky and Frenkel pairs, nearly all in halides, and a like calculation of neutral oxygen vacancies was 0.8 eV off."}}, "run_times": {"this_property": ["Our DFT code, r²SCAN single point (16 atoms, 64 k-points): 5 s on 4 vCPUs (AMD EPYC).", "Our DFT code, HSE06 single point with band energies (16 atoms, 200 k-points, bands at 4 k-points): 2.2 min on 16 vCPUs (Intel Xeon).", "Our DFT code, r²SCAN single point with band energies (16 atoms, 200 k-points, bands at 4 k-points): 9 s on 4 vCPUs (AMD EPYC).", "Our DFT code, r²SCAN DFPT Γ-point phonons, permittivity and Born charges with their ground state (16 atoms, 242 k-points, further k-points of its own for the field's response): 3.3 min on 16 vCPUs (Intel Xeon).", "pydefect, finite-size charge corrections, 31 runs: 2 to 4 s each on 4 vCPUs (AMD EPYC), summing to 89 s.", "Its runs, timed or not, include those on the perfect crystal, and any on an element, but not those behind its hull of competing phases."]}}